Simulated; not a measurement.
{"step": "Si–Si + H₂S → Si–SH + H–Si", "site": "one of the stack's own Si–Si bonds", "place": "1.6 Å into the Si from interface 1, Si(001) under SiO₂", "stack": "SiO₂ on Si(001) (model 3)", "series": ["the reactions of one bond (at Si89–Si104, one of the stack's own Si–Si bonds) in a stack of SiO₂ on Si(001) (model 3), by the reagent"], "model": "The clean cell has 208 atoms and is 10.9 × 10.9 Å in the plane. It repeats 18 Å of Si and 12 Å of amorphous SiO₂, with no vacuum. In the plane the Si has r²SCAN's lattice constant (a = 5.444 Å). The film is one small, fully bonded network of about 2.2 g/cm³, which stands in for the glass. The channel's atoms with one, two and three bonds to O number 2, 5 and 2 at interface 1, and 2, 5 and 0 at interface 2. The cell is one of 48 networks that were annealed by switching bonds under a model of springs, with six H atoms on chosen sorts of site. The learned potential PET-MAD relaxed the lowest, and r²SCAN chose among eight for a low energy, a clean gap, a small field in the channel and a usual density. The cell was aged until 47 anneals and pushes with PET-MAD proposed nothing that r²SCAN put 0.01 eV lower. r²SCAN then relaxed its atoms and its period. A real interface has many local structures, and this is only one. The disorder of so small a cell leaves a built-in field of about 0.5 V/nm in the film, in HSE06, which shifts its levels with depth.", "method": "Plane-wave PAW DFT in our DFT code, with waves that fade out about a cutoff of 510 eV and end at 561, the one k-point (¼, ¼, ¼) and 0.01 eV of Gaussian smearing. A model of springs sketched routes for this step, with its possible partners and the sides from which they meet. A learned potential followed those, and proposed 4 routes. The meta-GGA r²SCAN took a single point at each one's top, and relaxed the ends of each, with all atoms free in a fixed lattice. It ran a climbing-image nudged elastic band of five inner images on 3 of them, and the one with about the lowest top is given, with a preference for the named bonds and for low ends. The screened hybrid HSE06 then relaxed that route's ends and band again. The values in the double range-separated hybrid HISS are single points on HSE06's structures. The values in r²SCAN+rVV10 and the GGA RPBE are single points on r²SCAN's structures. The periodic images of each stage's fitted dipole are removed by this study's own model of layered dielectrics. Every functional's start, top and end were solved with a search for lower electronic states. This is one step at one site of one model, and another mechanism can be lower. The energies have no vibrations, tunnelling or temperature.", "known_errors": "Against 10 measured activation energies of H₂'s reaction with dangling bonds and of the H's loss, with zero-point terms, HSE06 was 0.35 eV off on average (16% of their size). That missed our marks, but beat predicting no change between like cases. The others' mean misses were: HISS 0.36 eV (17%), r²SCAN 0.39 eV (18%). At the Si and Ge of a channel, its barriers counted from H₂ in the gas were on average 0.33 eV too low (21%), and its energies to free an H atom 0.48 eV too high (18%). Some of the measured barriers count from H₂ dissolved in the oxide, which could move that first error by 0.1 eV (6%) either way. Those are all in Si, SiGe, SiC or SiO₂, and no other material's, passivant's or step's energy was checked. In 162 cases drawn at random, a wider search from another seed found a top over 0.1 eV lower in r²SCAN for 11, by up to 1.05 eV (65% of its barrier). In 124 cases, VASP's r²SCAN barrier on the same structures differed by 0.01 eV on average (0.9%).", "notes": ["In HSE06 and r²SCAN the program warned that an end may lie above its minimum, which would make the barrier from it too low.", "In HSE06 the path passes a well of at least 0.37 eV, so it is more than one step, and only one of its tops was climbed.", "In r²SCAN the path passes a well of at least 0.32 eV, so it is more than one step, and only one of its tops was climbed.", "In r²SCAN another route's end, with the products placed otherwise, lies 0.11 eV under this one's, so the barrier from there is that much higher."], "conventions": "The reaction energy is the end's less the start's. Each is this route's own local minimum, with the reactants or the products side by side, and their lowest form can lie well under it. Atoms keep their numbers in the clean stack, but for added ones and the site's own H, which follow those, and z runs across the layers. Each near atom is given in one periodic image, so a bond may cross the cell's edge. An IAO charge is an atom's charge in our DFT code's intrinsic atomic orbitals.", "bonds_in_HSE06": {"broken": ["Si89–Si104", "S209–H211"], "formed": ["Si89–H211", "Si104–S209"]}, "barrier_eV": {"HSE06": 2.13, "HISS": 2.26, "r²SCAN": 2.05, "r²SCAN+rVV10": 2.04, "RPBE": 2.02}, "reverse_barrier_eV": {"HSE06": 1.08, "HISS": 1.14, "r²SCAN": 0.98, "r²SCAN+rVV10": 0.98, "RPBE": 0.94}, "reaction_energy_eV": {"HSE06": 1.06, "HISS": 1.12, "r²SCAN": 1.06, "r²SCAN+rVV10": 1.06, "RPBE": 1.08}, "eV over the neutral site alone and H₂S in the gas": {"start": {"HSE06": 1.03, "HISS": 0.94, "r²SCAN": 0.76, "r²SCAN+rVV10": 0.41, "RPBE": 1.64}, "top": {"HSE06": 3.16, "HISS": 3.2, "r²SCAN": 2.8, "r²SCAN+rVV10": 2.46, "RPBE": 3.66}, "end": {"HSE06": 2.08, "HISS": 2.06, "r²SCAN": 1.82, "r²SCAN+rVV10": 1.48, "RPBE": 2.72}}, "agreement_of_the_functionals": {"spread_of_the_barrier": "0.24 eV, or 11% of HSE06's barrier", "all_give_the_reaction_energy_one_sign": true}, "paths": {"HSE06": {"distance_along_it_angstrom": [0.0, 1.82, 3.44, 4.8, 6.42, 8.18, 9.57], "uncorrected_energy_eV": [0.0, 0.34, 1.75, 1.39, 2.14, 1.01, 1.06], "lengths_angstrom": {"Si89–Si104": [2.33, 2.35, 2.51, 3.01, 3.09, 3.18, 3.2], "Si89–S209": [5.03, 4.14, 3.4, 4.09, 3.36, 2.75, 3.13], "Si89–H211": [3.72, 2.84, 1.86, 1.6, 1.55, 1.5, 1.49], "Si104–S209": [4.89, 4.09, 3.47, 4.1, 3.06, 2.17, 2.16], "Si104–H211": [3.65, 2.96, 1.91, 1.59, 1.61, 2.07, 1.95], "S209–H211": [1.34, 1.34, 1.79, 3.31, 2.7, 2.66, 2.78]}}, "r²SCAN": {"distance_along_it_angstrom": [0.0, 1.68, 3.53, 4.54, 6.23, 8.11, 9.62], "uncorrected_energy_eV": [0.0, 0.32, 1.56, 1.24, 2.05, 1.06, 1.06], "lengths_angstrom": {"Si89–Si104": [2.34, 2.35, 2.65, 3.02, 3.11, 3.19, 3.21], "Si89–S209": [5.0, 4.17, 3.64, 4.18, 3.41, 2.72, 3.17], "Si89–H211": [3.68, 2.85, 1.69, 1.61, 1.55, 1.5, 1.49], "Si104–S209": [4.83, 4.11, 3.72, 4.17, 3.06, 2.16, 2.16], "Si104–H211": [3.59, 2.95, 1.68, 1.59, 1.61, 2.07, 1.92], "S209–H211": [1.34, 1.34, 2.39, 3.4, 2.72, 2.62, 2.77]}}}, "hydrogen's_vibrations_in_r²SCAN": {"moving_atoms_with_all_others_held": ["H211"], "harmonic_modes_per_cm": {"start": [400, 842, 2664], "top": [519, 739, 2084], "end": [688, 847, 2096]}, "note": "The top's unstable mode needs atoms that are held here, so it isn't among these, and the top's zero-point term keeps a mode too many.", "zero_point_energy_to_add_eV": {"barrier": {"H": -0.035, "D": -0.025}, "reverse_barrier": {"H": -0.018, "D": -0.013}, "reaction_energy": {"H": -0.017, "D": -0.012}}}, "rates": {"about": "Estimates as (kT/h) exp(−barrier/kT), with any zero-point term above, and with no entropy or tunnelling. They are for atoms that already lie as at that end, so the supply of a reactant isn't in them. A barrier under 0.15 eV has none, nor has a path with no top between its ends, or an end that is held or that lies over a dip. The isotope ratio is from the harmonic partition functions of the modes above. An error of 0.1 eV is a factor of 18 at 125 °C, and of 6 at 400 °C.", "forward at 125 °C": {"log10_per_second": {"HSE06": -13.6, "HISS": -15.2, "r²SCAN": -12.6, "r²SCAN+rVV10": -12.5, "RPBE": -12.2}, "spread_in_decades": 3.0, "rate_over_that_with_D_for_every_moving_H": 1.4}, "forward at 400 °C": {"log10_per_second": {"HSE06": -2.5, "HISS": -3.5, "r²SCAN": -1.9, "r²SCAN+rVV10": -1.9, "RPBE": -1.7}, "spread_in_decades": 1.8, "rate_over_that_with_D_for_every_moving_H": 1.2}, "reverse at 125 °C": {"log10_per_second": {"HSE06": -0.5, "HISS": -1.3, "r²SCAN": 0.7, "r²SCAN+rVV10": 0.7, "RPBE": 1.2}, "spread_in_decades": 2.5, "rate_over_that_with_D_for_every_moving_H": 1.1}, "reverse at 400 °C": {"log10_per_second": {"HSE06": 5.2, "HISS": 4.7, "r²SCAN": 5.9, "r²SCAN+rVV10": 5.9, "RPBE": 6.2}, "spread_in_decades": 1.5, "rate_over_that_with_D_for_every_moving_H": 1.0}}, "electrons_in_HSE06": {"gap of Si, eV": 1.13, "start": {"iao_charges": {"S209": -0.12, "H210": 0.13, "H211": 0.12, "Si89": 0.47, "Si104": 1.02}}, "top": {"iao_charges": {"S209": -0.54, "H210": 0.1, "H211": -0.18, "Si89": 0.77, "Si104": 1.28}, "localised orbitals over the valence edge of Si": [{"eV": -0.4, "spin": "both", "filling": 1.0, "largest_shares": {"S209": 0.28, "Si92": 0.06, "Si84": 0.06}}]}, "end": {"iao_charges": {"S209": -0.3, "H210": 0.13, "H211": -0.17, "Si89": 0.67, "Si104": 1.15}}}, "ends_in_HSE06": {"start": [{"atom": "S209", "bonds_angstrom": {"H211": 1.337, "H210": 1.338}, "bond_angles_degrees": [92.7]}, {"atom": "H210", "bonds_angstrom": {"S209": 1.338}}, {"atom": "H211", "bonds_angstrom": {"S209": 1.337}}, {"atom": "Si89", "bonds_angstrom": {"O107": 1.637, "Si83": 2.32, "Si104": 2.335, "Si86": 2.339}, "bond_angles_degrees": [102.0, 104.7, 106.4, 109.9, 112.7, 120.1]}, {"atom": "Si104", "bonds_angstrom": {"O196": 1.64, "O144": 1.648, "Si96": 2.298, "Si89": 2.335}, "bond_angles_degrees": [105.9, 107.1, 107.2, 107.5, 111.5, 117.7]}], "end": [{"atom": "S209", "bonds_angstrom": {"H210": 1.33, "Si104": 2.156}, "bond_angles_degrees": [107.1]}, {"atom": "H210", "bonds_angstrom": {"S209": 1.33}}, {"atom": "H211", "bonds_angstrom": {"Si89": 1.492}}, {"atom": "Si89", "bonds_angstrom": {"H211": 1.492, "O107": 1.631, "Si86": 2.259, "Si83": 2.31}, "bond_angles_degrees": [97.7, 102.1, 105.4, 110.5, 111.2, 128.8]}, {"atom": "Si104", "bonds_angstrom": {"O144": 1.656, "O196": 1.664, "S209": 2.156, "Si96": 2.326}, "bond_angles_degrees": [87.6, 98.9, 106.7, 113.4, 120.7, 124.8]}]}, "near_atoms_in_HSE06_angstrom": {"start": {"H211": [2.29, -0.2, 2.49], "Si89": [0.55, 0.77, -0.65], "Si104": [-0.95, -0.24, 0.82], "O107": [1.58, 1.74, 0.19], "O144": [-1.97, 0.93, 1.38], "S209": [3.13, -0.46, 3.5], "Si96": [-2.08, -1.82, -0.41], "O196": [-0.33, -1.01, 2.14], "Si83": [2.02, -0.53, -1.89], "H210": [3.43, 0.84, 3.66], "Si86": [-0.7, 2.23, -1.97], "Si97": [1.35, 2.93, 1.25], "O197": [0.83, 2.22, 2.61], "Si101": [-3.04, 2.06, 0.86], "Si87": [-3.37, -0.47, -1.85], "Si92": [3.41, -1.79, -0.49], "Si131": [0.23, -2.32, 2.91], "Si78": [-2.05, 0.86, -3.26], "O190": [1.6, -2.8, 2.2], "Si99": [2.35, -3.4, 0.88], "H106": [3.85, 0.83, 1.2], "O108": [2.88, 3.51, 1.22], "Si100": [4.69, -0.31, 0.77], "O192": [1.05, 0.91, 4.85], "O204": [0.56, -1.82, 4.41], "Si135": [-4.71, 0.44, 4.73], "O200": [5.49, -2.49, 3.53], "O183": [3.68, -2.78, 5.43], "O172": [5.15, 1.69, 4.76], "O206": [5.49, -0.78, 5.53]}, "top, those over 0.1 Å from the start": {"H211": [0.0, 0.0, 0.0], "Si89": [0.72, 0.98, -0.96], "Si104": [-1.05, -0.46, 1.13], "O107": [1.43, 1.98, 0.06], "O144": [-1.83, 0.93, 1.42], "S209": [1.93, -0.47, 1.82], "O196": [-0.8, -1.34, 2.46], "Si83": [2.16, -0.53, -1.93], "H210": [2.2, 0.79, 2.15], "Si86": [-0.75, 2.32, -2.09], "Si97": [1.29, 3.09, 1.24], "O197": [0.76, 2.38, 2.59], "Si92": [3.39, -1.74, -0.36], "Si131": [0.2, -2.5, 3.06], "O190": [1.4, -3.12, 2.18], "H106": [4.18, 1.0, 1.51], "Si100": [4.65, -0.28, 0.92], "O192": [1.16, 0.79, 4.67], "O204": [0.71, -1.94, 4.49], "O200": [5.34, -2.49, 3.54], "O183": [3.55, -2.77, 5.44]}, "end, those over 0.1 Å from the start": {"H211": [-0.49, 0.2, -0.48], "Si89": [0.58, 1.03, -1.1], "Si104": [-0.88, -0.52, 1.29], "O107": [1.28, 2.02, 0.0], "O144": [-1.8, 0.84, 1.51], "S209": [1.26, -0.45, 1.57], "Si96": [-1.96, -1.82, -0.3], "O196": [-0.94, -1.58, 2.57], "Si83": [2.13, -0.47, -1.93], "H210": [1.69, 0.67, 1.0], "Si86": [-0.76, 2.45, -2.24], "Si97": [1.25, 3.11, 1.21], "O197": [0.8, 2.38, 2.58], "Si101": [-2.91, 1.94, 0.94], "Si87": [-3.31, -0.46, -1.75], "Si92": [3.35, -1.79, -0.39], "Si131": [0.14, -2.66, 3.17], "O190": [1.41, -3.13, 2.28], "Si99": [2.3, -3.47, 0.94], "H106": [3.92, 0.61, 1.65], "Si100": [4.71, -0.39, 0.89], "O192": [1.17, 0.73, 4.62], "O204": [0.72, -1.99, 4.53], "Si135": [-4.71, 0.33, 4.76], "O200": [5.36, -2.55, 3.55], "O183": [3.55, -2.81, 5.42], "O172": [5.16, 1.58, 4.78]}}, "other_routes_in_r²SCAN": ["Its top lies 0.37 eV under the given one's, and in it Si100–S209 also forms, Si104–H211 also forms and Si104–S209 doesn't change as named.", "Its top lies 0.05 eV over the given one's."], "run_times": ["r²SCAN relaxation in our DFT code (208 atoms): 37 s on 16 vCPUs (AMD EPYC).", "r²SCAN single point with a search for lower states in our DFT code (208 atoms): 67 s on 16 vCPUs (AMD EPYC).", "sketches of the reaction's routes from a model of springs: 4 s on 2 vCPUs (AMD EPYC).", "searches for saddles and their ends with a learned potential, and not DFT (211 atoms): 125 s on one shared H100.", "r²SCAN single point in our DFT code, 4 runs (211 atoms): 32 to 44 s each on 16 vCPUs (AMD EPYC, AMD EPYC 9755, Intel Xeon, Intel Xeon 6975P-C).", "r²SCAN relaxation of a reaction's end in our DFT code, 8 runs (211 atoms): 80 to 266 s each on 16 vCPUs (Intel Xeon, Intel Xeon 6975P-C).", "r²SCAN elastic band in our DFT code (211 atoms): 47 s on one H100.", "r²SCAN elastic band in our DFT code, 2 runs (211 atoms): 514 to 606 s each on 16 vCPUs (AMD EPYC, Intel Xeon).", "r²SCAN single point with a search for lower states in our DFT code, 3 runs (211 atoms): 10 s each on one H100.", "HSE06 relaxation in our DFT code (208 atoms): 17 s on one H200.", "HSE06 single point with a search for lower states in our DFT code (208 atoms): 27 s on one H200.", "HSE06 relaxation of a reaction's end in our DFT code, 2 runs (211 atoms): 13 to 16 s each on one H100.", "HSE06 elastic band in our DFT code (211 atoms): 85 s on one H100.", "HSE06 single point with a search for lower states in our DFT code, 3 runs (211 atoms): 27 s each on one H100.", "HISS single point with a search for lower states in our DFT code, 3 runs (211 atoms): 42 s each on one H100.", "HISS single point with a search for lower states in our DFT code (208 atoms): 50 s on one H200.", "RPBE single point with a search for lower states in our DFT code, 3 runs (211 atoms): 9 to 10 s each on one H100.", "RPBE single point with a search for lower states in our DFT code (208 atoms): 53 s on 16 vCPUs (AMD EPYC).", "r²SCAN+rVV10 single point with a search for lower states in our DFT code, 3 runs (211 atoms): 10 s each on one H100.", "r²SCAN+rVV10 single point with a search for lower states in our DFT code (208 atoms): 80 s on 16 vCPUs (AMD EPYC).", "r²SCAN displacements of hydrogen in our DFT code, 3 runs (211 atoms): 172 to 186 s each on 16 vCPUs (AMD EPYC 9755)."]}